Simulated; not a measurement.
{"material": "amorphous Mg₀.₆Al₀.₄O₁.₂ on 4H-SiC", "family": "amorphous insulators on GaN and silicon carbide", "design": {"channel": "4H-SiC", "host": "Mg", "guest": "Al", "share": 0.4, "nitrogen": 0}, "what": "one periodic stack of amorphous Mg₀.₆Al₀.₄O₁.₂ and 4H-SiC(0001), with two interfaces", "formula": "Al22Mg33C120H24O78Si120", "method": "Quenched from the melt with the learned potential PET-MAD, and partly relaxed in r²SCAN with the channel's inner planes held. The barriers use this stack's line-up, HSE06 edges for the channel, and dielectric-dependent PBE0 edges for the vibrating glass. The channel is two mirrored halves, whose backs are capped with hydrogen and face each other across a gap.", "check_against_measurements": {"summary": "Barriers for holes were compared with 18 photoemission values from three groups, mostly of simple oxides on GaN. A change of insulator within one group's values was 0.63 eV off, against 1.03 eV for predicting no change, but among the metal oxides alone it was hardly better than predicting no change. Barriers for electrons failed the same check (1.6 eV off, no better than no change), and oxynitrides, the interface's own dipole and the other properties are unchecked.", "properties": {"barrier for holes": {"bar": "missed, with an error in a change of 0.63 eV, where 0.5 was allowed and predicting no change gives 1.03", "least_change_taken_as_resolved": "0.65 eV"}}, "failed": {"barrier for electrons": "an error in a change of 1.63 eV, against a bar of 0.50 and 1.60 for predicting no change"}}, "known_limit": "Against 12 measured cases on GaN and SiC, ten of this method's conduction edges were within about 0.8 eV, as often high as low. MgO's was about 3 eV too low, and that of an oxide of Al and Ti 1.5 eV too high. So a change in the barrier for electrons between insulators was no better than predicting none.", "caveats": ["By our own rule, a cell is partly crystallised if its cations' strongest Bragg peak is over half a perfect crystal's. Glassy ones have 0.15 to 0.4 of it, and some lie between.", "The hybrid's gaps of these glasses can miss those of real films by about 2 eV either way. Silica's is 9.9 eV against a measured 8.9 (Afanas'ev and Stesmans, 2000), and MgO's barriers on GaN are 2.3 eV for holes and 0.1 for electrons, against a measured 1.2 and 2.8 (Supardan and colleagues, 2019)."], "why_null": "On GaN, this method put the conduction edge about 3 eV too low for MgO, and 1.5 eV too high for an oxide of Al and Ti, so it gives no barrier for electrons for insulators like those.", "quench_ps": 13.8, "partly_crystallised": false, "strongest_bragg_peak_of_the_cations": 0.315, "barriers_ev": {"electrons": null, "holes": 2.825}, "r2scan_gap_at_one_k_point_ev": 3.138, "largest_force_left_ev_angstrom": 0.088, "structure_from_learned_potential": {"lattice_angstrom": [[9.228, 5.328, 0.0], [-9.228, 5.328, 0.0], [0.0, 0.0, 45.124]], "sites_fractional": [["Si", 0.9955, 0.4989, 0.6082], ["Si", 0.1637, 0.8341, 0.6083], ["Si", 0.9924, 0.997, 0.6088], ["Si", 0.1651, 0.3367, 0.6073], ["Si", 0.329, 0.6656, 0.6081], ["Si", 0.3336, 0.1699, 0.6066], ["Si", 0.4974, 0.501, 0.6053], ["Si", 0.6632, 0.8336, 0.6075], ["Si", 0.4971, 0.9969, 0.608], ["Si", 0.6642, 0.3362, 0.6067], ["Si", 0.8281, 0.6673, 0.6072], ["Si", 0.8302, 0.1638, 0.6075], ["C", 0.1634, 0.6663, 0.5944], ["C", 0.3319, 1.0, 0.5941], ["C", 0.1623, 0.1658, 0.5949], ["C", 0.331, 0.5016, 0.593], ["C", 0.4964, 0.8316, 0.5941], ["C", 0.4988, 0.3352, 0.5923], ["C", 0.6641, 0.6688, 0.593], ["C", 0.8292, 0.9986, 0.5934], ["C", 0.6637, 0.1663, 0.5944], ["C", 0.8315, 0.5018, 0.5935], ["C", 0.9972, 0.8335, 0.5942], ["C", 0.9958, 0.3322, 0.5938], ["Si", 0.166, 0.6665, 0.552], ["Si", 0.3331, 0.9998, 0.5518], ["Si", 0.1654, 0.1662, 0.5521], ["Si", 0.3327, 0.5005, 0.5512], ["Si", 0.4993, 0.8329, 0.5517], ["Si", 0.4999, 0.3336, 0.5509], ["Si", 0.6665, 0.6674, 0.5512], ["Si", 0.8327, 0.9997, 0.5515], ["Si", 0.6661, 0.1665, 0.5518], ["Si", 0.8333, 0.5005, 0.5515], ["Si", 0.9996, 0.8334, 0.5519], ["Si", 0.9991, 0.3331, 0.5517], ["C", 0.1667, 0.5, 0.5377], ["C", 0.3333, 0.8333, 0.5377], ["C", 0.1667, 1.0, 0.5377], ["C", 0.3333, 0.3333, 0.5377], ["C", 0.5, 0.6667, 0.5377], ["C", 0.5, 0.1667, 0.5377], ["C", 0.6667, 0.5, 0.5377], ["C", 0.8333, 0.8333, 0.5377], ["C", 0.6667, 1.0, 0.5377], ["C", 0.8333, 0.3333, 0.5377], ["C", 0.0, 0.6667, 0.5377], ["C", 0.0, 0.1667, 0.5377], ["Si", 0.1667, 0.5, 0.4957], ["Si", 0.3333, 0.8333, 0.4957], ["Si", 0.1667, 1.0, 0.4957], ["Si", 0.3333, 0.3333, 0.4957], ["Si", 0.5, 0.6667, 0.4957], ["Si", 0.5, 0.1667, 0.4957], ["Si", 0.6667, 0.5, 0.4957], ["Si", 0.8333, 0.8333, 0.4957], ["Si", 0.6667, 1.0, 0.4957], ["Si", 0.8333, 0.3333, 0.4957], ["Si", 0.0, 0.6667, 0.4957], ["Si", 0.0, 0.1667, 0.4957], ["C", 0.1667, 0.6667, 0.4817], ["C", 0.3333, 0.0, 0.4817], ["C", 0.1667, 0.1667, 0.4817], ["C", 0.3333, 0.5, 0.4817], ["C", 0.5, 0.8333, 0.4817], ["C", 0.5, 0.3333, 0.4817], ["C", 0.6667, 0.6667, 0.4817], ["C", 0.8333, 0.0, 0.4817], ["C", 0.6667, 0.1667, 0.4817], ["C", 0.8333, 0.5, 0.4817], ["C", 0.0, 0.8333, 0.4817], ["C", 0.0, 0.3333, 0.4817], ["Si", 0.1667, 0.6667, 0.4399], ["Si", 0.3333, 0.0, 0.4399], ["Si", 0.1667, 0.1667, 0.4399], ["Si", 0.3333, 0.5, 0.4399], ["Si", 0.5, 0.8333, 0.4399], ["Si", 0.5, 0.3333, 0.4399], ["Si", 0.6667, 0.6667, 0.4399], ["Si", 0.8333, 0.0, 0.4399], ["Si", 0.6667, 0.1667, 0.4399], ["Si", 0.8333, 0.5, 0.4399], ["Si", 0.0, 0.8333, 0.4399], ["Si", 0.0, 0.3333, 0.4399], ["C", 1.0, 0.5, 0.4261], ["C", 0.1667, 0.8333, 0.4261], ["C", 0.0, 0.0, 0.4261], ["C", 0.1667, 0.3333, 0.4261], ["C", 0.3333, 0.6667, 0.4261], ["C", 0.3333, 0.1667, 0.4261], ["C", 0.5, 0.5, 0.4261], ["C", 0.6667, 0.8333, 0.4261], ["C", 0.5, 1.0, 0.4261], ["C", 0.6667, 0.3333, 0.4261], ["C", 0.8333, 0.6667, 0.4261], ["C", 0.8333, 0.1667, 0.4261], ["Si", 1.0, 0.5, 0.3841], ["Si", 0.1667, 0.8333, 0.3841], ["Si", 0.0, 0.0, 0.3841], ["Si", 0.1667, 0.3333, 0.3841], ["Si", 0.3333, 0.6667, 0.3841], ["Si", 0.3333, 0.1667, 0.3841], ["Si", 0.5, 0.5, 0.3841], ["Si", 0.6667, 0.8333, 0.3841], ["Si", 0.5, 1.0, 0.3841], ["Si", 0.6667, 0.3333, 0.3841], ["Si", 0.8333, 0.6667, 0.3841], ["Si", 0.8333, 0.1667, 0.3841], ["C", 0.1667, 0.6667, 0.3701], ["C", 0.3333, 0.0, 0.3701], ["C", 0.1667, 0.1667, 0.3701], ["C", 0.3333, 0.5, 0.3701], ["C", 0.5, 0.8333, 0.3701], ["C", 0.5, 0.3333, 0.3701], ["C", 0.6667, 0.6667, 0.3701], ["C", 0.8333, 0.0, 0.3701], ["C", 0.6667, 0.1667, 0.3701], ["C", 0.8333, 0.5, 0.3701], ["C", 0.0, 0.8333, 0.3701], ["C", 0.0, 0.3333, 0.3701], ["H", 0.1667, 0.6667, 0.3464], ["H", 0.3333, 0.0, 0.3464], ["H", 0.1667, 0.1667, 0.3464], ["H", 0.3333, 0.5, 0.3464], ["H", 0.5, 0.8333, 0.3464], ["H", 0.5, 0.3333, 0.3464], ["H", 0.6667, 0.6667, 0.3464], ["H", 0.8333, 0.0, 0.3464], ["H", 0.6667, 0.1667, 0.3464], ["H", 0.8333, 0.5, 0.3464], ["H", 0.0, 0.8333, 0.3464], ["H", 0.0, 0.3333, 0.3464], ["Si", 0.0083, 0.5047, 0.9986], ["Si", 0.1736, 0.8401, 0.0025], ["Si", 0.0065, 0.001, 0.9999], ["Si", 0.1782, 0.3364, 0.9991], ["Si", 0.3366, 0.6733, 0.0003], ["Si", 0.3393, 0.1748, 0.0011], ["Si", 0.5093, 0.5064, 0.0008], ["Si", 0.6696, 0.8407, 0.9986], ["Si", 0.5059, 0.0043, 0.0004], ["Si", 0.6736, 0.3412, 0.9999], ["Si", 0.8471, 0.6788, 0.9994], ["Si", 0.8374, 0.1676, 0.9985], ["C", 0.1703, 0.6696, 0.0144], ["C", 0.3411, 0.0078, 0.0141], ["C", 0.1712, 0.1703, 0.0142], ["C", 0.34, 0.5058, 0.0131], ["C", 0.5033, 0.8371, 0.0141], ["C", 0.5066, 0.3397, 0.0147], ["C", 0.6745, 0.6745, 0.0126], ["C", 0.8377, 0.0031, 0.0128], ["C", 0.6734, 0.1722, 0.0133], ["C", 0.8417, 0.5063, 0.0128], ["C", 0.0073, 0.8386, 0.0156], ["C", 0.0065, 0.3354, 0.0114], ["Si", 0.1667, 0.6666, 0.0561], ["Si", 0.3348, 0.0016, 0.0561], ["Si", 0.1672, 0.1673, 0.0559], ["Si", 0.3344, 0.5008, 0.0557], ["Si", 0.5005, 0.8338, 0.0559], ["Si", 0.5011, 0.3345, 0.0562], ["Si", 0.6681, 0.6683, 0.0553], ["Si", 0.8337, 0.0004, 0.0553], ["Si", 0.668, 0.1676, 0.0555], ["Si", 0.8351, 0.5012, 0.0553], ["Si", 0.0007, 0.8339, 0.0565], ["Si", 0.0008, 0.3333, 0.055], ["C", 0.1667, 0.5, 0.0696], ["C", 0.3333, 0.8333, 0.0696], ["C", 0.1667, 1.0, 0.0696], ["C", 0.3333, 0.3333, 0.0696], ["C", 0.5, 0.6667, 0.0696], ["C", 0.5, 0.1667, 0.0696], ["C", 0.6667, 0.5, 0.0696], ["C", 0.8333, 0.8333, 0.0696], ["C", 0.6667, 1.0, 0.0696], ["C", 0.8333, 0.3333, 0.0696], ["C", 0.0, 0.6667, 0.0696], ["C", 0.0, 0.1667, 0.0696], ["Si", 0.1667, 0.5, 0.1116], ["Si", 0.3333, 0.8333, 0.1116], ["Si", 0.1667, 1.0, 0.1116], ["Si", 0.3333, 0.3333, 0.1116], ["Si", 0.5, 0.6667, 0.1116], ["Si", 0.5, 0.1667, 0.1116], ["Si", 0.6667, 0.5, 0.1116], ["Si", 0.8333, 0.8333, 0.1116], ["Si", 0.6667, 1.0, 0.1116], ["Si", 0.8333, 0.3333, 0.1116], ["Si", 0.0, 0.6667, 0.1116], ["Si", 0.0, 0.1667, 0.1116], ["C", 0.1667, 0.6667, 0.1256], ["C", 0.3333, 0.0, 0.1256], ["C", 0.1667, 0.1667, 0.1256], ["C", 0.3333, 0.5, 0.1256], ["C", 0.5, 0.8333, 0.1256], ["C", 0.5, 0.3333, 0.1256], ["C", 0.6667, 0.6667, 0.1256], ["C", 0.8333, 0.0, 0.1256], ["C", 0.6667, 0.1667, 0.1256], ["C", 0.8333, 0.5, 0.1256], ["C", 0.0, 0.8333, 0.1256], ["C", 0.0, 0.3333, 0.1256], ["Si", 0.1667, 0.6667, 0.1674], ["Si", 0.3333, 0.0, 0.1674], ["Si", 0.1667, 0.1667, 0.1674], ["Si", 0.3333, 0.5, 0.1674], ["Si", 0.5, 0.8333, 0.1674], ["Si", 0.5, 0.3333, 0.1674], ["Si", 0.6667, 0.6667, 0.1674], ["Si", 0.8333, 0.0, 0.1674], ["Si", 0.6667, 0.1667, 0.1674], ["Si", 0.8333, 0.5, 0.1674], ["Si", 0.0, 0.8333, 0.1674], ["Si", 0.0, 0.3333, 0.1674], ["C", 1.0, 0.5, 0.1812], ["C", 0.1667, 0.8333, 0.1812], ["C", 0.0, 0.0, 0.1812], ["C", 0.1667, 0.3333, 0.1812], ["C", 0.3333, 0.6667, 0.1812], ["C", 0.3333, 0.1667, 0.1812], ["C", 0.5, 0.5, 0.1812], ["C", 0.6667, 0.8333, 0.1812], ["C", 0.5, 1.0, 0.1812], ["C", 0.6667, 0.3333, 0.1812], ["C", 0.8333, 0.6667, 0.1812], ["C", 0.8333, 0.1667, 0.1812], ["Si", 1.0, 0.5, 0.2232], ["Si", 0.1667, 0.8333, 0.2232], ["Si", 0.0, 0.0, 0.2232], ["Si", 0.1667, 0.3333, 0.2232], ["Si", 0.3333, 0.6667, 0.2232], ["Si", 0.3333, 0.1667, 0.2232], ["Si", 0.5, 0.5, 0.2232], ["Si", 0.6667, 0.8333, 0.2232], ["Si", 0.5, 1.0, 0.2232], ["Si", 0.6667, 0.3333, 0.2232], ["Si", 0.8333, 0.6667, 0.2232], ["Si", 0.8333, 0.1667, 0.2232], ["C", 0.1667, 0.6667, 0.2372], ["C", 0.3333, 0.0, 0.2372], ["C", 0.1667, 0.1667, 0.2372], ["C", 0.3333, 0.5, 0.2372], ["C", 0.5, 0.8333, 0.2372], ["C", 0.5, 0.3333, 0.2372], ["C", 0.6667, 0.6667, 0.2372], ["C", 0.8333, 0.0, 0.2372], ["C", 0.6667, 0.1667, 0.2372], ["C", 0.8333, 0.5, 0.2372], ["C", 0.0, 0.8333, 0.2372], ["C", 0.0, 0.3333, 0.2372], ["H", 0.1667, 0.6667, 0.2609], ["H", 0.3333, 0.0, 0.2609], ["H", 0.1667, 0.1667, 0.2609], ["H", 0.3333, 0.5, 0.2609], ["H", 0.5, 0.8333, 0.2609], ["H", 0.5, 0.3333, 0.2609], ["H", 0.6667, 0.6667, 0.2609], ["H", 0.8333, 0.0, 0.2609], ["H", 0.6667, 0.1667, 0.2609], ["H", 0.8333, 0.5, 0.2609], ["H", 0.0, 0.8333, 0.2609], ["H", 0.0, 0.3333, 0.2609], ["O", 0.5438, 0.3742, 0.8485], ["O", 0.1976, 0.3371, 0.9622], ["O", 0.9601, 0.4283, 0.7559], ["O", 0.198, 0.6768, 0.8495], ["O", 0.4996, 0.9873, 0.645], ["O", 0.7964, 0.8085, 0.6907], ["O", 0.3398, 0.5037, 0.8588], ["Al", 0.4899, 0.8375, 0.6755], ["Mg", 0.4758, 0.5115, 0.7164], ["O", 0.7841, 0.5726, 0.7382], ["Al", 0.7562, 0.5798, 0.816], ["O", 0.0881, 0.7526, 0.92], ["Al", 0.1712, 0.6792, 0.9439], ["O", 0.1405, 0.7622, 0.7518], ["O", 0.6569, 0.205, 0.7484], ["O", 0.8253, 0.1512, 0.6444], ["Al", 0.6288, 0.2819, 0.829], ["Mg", 0.6563, 0.1714, 0.666], ["Mg", 0.1268, 0.2223, 0.8199], ["Mg", 0.625, 0.515, 0.7663], ["Mg", 0.2797, 0.09, 0.817], ["Al", 0.4839, 0.3332, 0.6665], ["Mg", 0.5059, 0.1769, 0.9441], ["Mg", 0.2731, 0.7523, 0.7797], ["O", 0.6042, 0.5931, 0.8043], ["Mg", 0.4993, 0.4567, 0.8841], ["O", 0.3293, 0.6176, 0.8003], ["Mg", 0.8794, 0.2477, 0.8454], ["O", 0.0317, 0.0474, 0.7959], ["O", 0.9885, 0.1517, 0.6898], ["O", 0.6618, 0.3423, 0.6433], ["O", 0.295, 0.0634, 0.7582], ["O", 0.1594, 0.4812, 0.6939], ["O", 0.1647, 0.84, 0.6446], ["Al", 0.6673, 0.0255, 0.9404], ["Mg", 0.0017, 0.8405, 0.6718], ["Al", 0.3595, 0.3461, 0.9422], ["Mg", 0.0549, 0.1284, 0.8847], ["Al", 0.0718, 0.8942, 0.9402], ["O", 0.6386, 0.1574, 0.9174], ["O", 0.3916, 0.4987, 0.916], ["O", 0.6689, 0.9957, 0.6926], ["Mg", 0.2385, 0.9171, 0.7231], ["O", 0.5751, 0.9179, 0.8483], ["O", 0.4798, 0.1174, 0.8158], ["Al", 0.1782, 0.7635, 0.885], ["Mg", 0.3356, 0.0169, 0.6677], ["O", 0.4432, 0.2801, 0.9118], ["Al", 0.3082, 0.2369, 0.7591], ["O", 0.8771, 0.0596, 0.8584], ["O", 0.1218, 0.0279, 0.912], ["O", 0.4996, 0.5025, 0.642], ["O", 0.4773, 0.3625, 0.7435], ["Mg", 0.0503, 0.3335, 0.7322], ["Mg", 0.161, 0.6683, 0.6733], ["Al", 0.1647, 0.1775, 0.6992], ["O", 0.1743, 0.0162, 0.6942], ["O", 0.8341, 0.1607, 0.9609], ["O", 0.8353, 0.5474, 0.8468], ["O", 0.3281, 0.6811, 0.9635], ["Mg", 0.4751, 0.0735, 0.7721], ["O", 0.2123, 0.8746, 0.8093], ["O", 0.9228, 0.8842, 0.7473], ["Mg", 0.9779, 0.5965, 0.7334], ["Mg", 0.49, 0.6841, 0.9405], ["O", 0.2302, 0.6386, 0.9074], ["Al", 0.23, 0.5433, 0.8328], ["O", 0.3422, 0.9433, 0.8779], ["O", 0.8096, 0.2961, 0.6968], ["Mg", 0.0204, 0.3208, 0.9425], ["Mg", 0.6658, 0.3328, 0.8929], ["O", 0.9941, 0.6676, 0.6923], ["Al", 0.8002, 0.3238, 0.7753], ["O", 0.3266, 0.6633, 0.6453], ["Mg", 0.4335, 0.4423, 0.8238], ["Mg", 0.8308, 0.513, 0.6686], ["Al", 0.7466, 0.1414, 0.7215], ["O", 0.8677, 0.1321, 0.7467], ["O", 0.652, 0.8525, 0.9622], ["O", 0.9872, 0.494, 0.6447], ["O", 0.6678, 0.3504, 0.9638], ["O", 0.3535, 0.1839, 0.6424], ["O", 0.3107, 0.2821, 0.7974], ["Mg", 0.8803, 0.9007, 0.8245], ["Mg", 0.649, 0.0095, 0.8086], ["O", 0.697, 0.2343, 0.8609], ["Mg", 0.3748, 0.8898, 0.8348], ["O", 0.0156, 0.9874, 0.9648], ["O", 0.332, 0.3497, 0.6865], ["O", 0.6421, 0.916, 0.9065], ["O", 0.5039, 0.1991, 0.6886], ["Al", 0.6513, 0.662, 0.6663], ["O", 0.1705, 0.361, 0.643], ["O", 0.481, 0.8971, 0.7818], ["O", 0.0772, 0.3689, 0.8312], ["O", 0.7169, 0.5403, 0.9016], ["O", 0.5167, 0.0119, 0.9639], ["O", 0.1789, 0.8394, 0.9663], ["O", 0.8631, 0.693, 0.9635], ["O", 0.0881, 0.3213, 0.9016], ["O", 0.9649, 0.979, 0.6448], ["Al", 0.893, 0.0065, 0.7681], ["O", 0.6274, 0.4965, 0.6875], ["O", 0.3437, 0.8512, 0.6929], ["O", 0.1765, 0.2441, 0.7367], ["O", 0.7093, 0.4133, 0.7953], ["O", 0.3504, 0.195, 0.9647], ["O", 0.513, 0.5061, 0.9632], ["O", 0.482, 0.6562, 0.6854], ["Al", 0.3034, 0.4962, 0.669], ["Mg", 0.5495, 0.7367, 0.7833], ["Mg", 0.56, 0.0346, 0.8822], ["Al", 0.7086, 0.9037, 0.8706], ["Al", 0.8344, 0.9971, 0.6705], ["Mg", 0.0698, 0.8752, 0.776], ["O", 0.7569, 0.7697, 0.8627], ["O", 0.6617, 0.831, 0.6451], ["Al", 0.2464, 0.4882, 0.8941], ["Mg", 0.0459, 0.7156, 0.8306], ["O", 0.0308, 0.7859, 0.8693], ["Mg", 0.9909, 0.3264, 0.6687], ["Mg", 0.6286, 0.3432, 0.7193], ["O", 0.9092, 0.744, 0.8055], ["O", 0.0329, 0.5089, 0.9615], ["O", 0.1995, 0.1459, 0.8527], ["O", 0.8105, 0.6648, 0.6438], ["Al", 0.7818, 0.7381, 0.7286], ["Al", 0.8429, 0.6697, 0.8749], ["O", 0.7475, 0.9122, 0.7939], ["Mg", 0.7074, 0.532, 0.9447], ["O", 0.6037, 0.673, 0.7447], ["O", 0.7736, 0.2192, 0.8072], ["Mg", 0.2874, 0.0947, 0.8861]]}, "structure_after_r2scan": {"lattice_angstrom": [[9.228, 5.328, 0.0], [-9.228, 5.328, 0.0], [0.0, 0.0, 45.124]], "sites_fractional": [["Si", 0.9935, 0.4952, 0.6082], ["Si", 0.1615, 0.8307, 0.6082], ["Si", 0.9903, 0.9935, 0.6087], ["Si", 0.1636, 0.3336, 0.6074], ["Si", 0.3278, 0.6628, 0.6081], ["Si", 0.3316, 0.1659, 0.6068], ["Si", 0.4954, 0.4969, 0.6054], ["Si", 0.6613, 0.8296, 0.6074], ["Si", 0.4949, 0.9936, 0.608], ["Si", 0.6623, 0.3324, 0.6068], ["Si", 0.826, 0.6636, 0.6071], ["Si", 0.8284, 0.1603, 0.6076], ["C", 0.1618, 0.6632, 0.5944], ["C", 0.3299, 0.9968, 0.5939], ["C", 0.1608, 0.1629, 0.5949], ["C", 0.3298, 0.4988, 0.593], ["C", 0.4952, 0.8289, 0.5939], ["C", 0.497, 0.3318, 0.5923], ["C", 0.662, 0.6652, 0.5929], ["C", 0.8275, 0.9955, 0.5934], ["C", 0.6622, 0.1634, 0.5944], ["C", 0.8297, 0.4985, 0.5935], ["C", 0.9953, 0.8303, 0.594], ["C", 0.9944, 0.3292, 0.5938], ["Si", 0.1657, 0.6659, 0.5521], ["Si", 0.3328, 0.9992, 0.5519], ["Si", 0.1651, 0.1656, 0.5522], ["Si", 0.3326, 0.5, 0.5514], ["Si", 0.499, 0.8324, 0.5518], ["Si", 0.4996, 0.333, 0.5511], ["Si", 0.6661, 0.6668, 0.5513], ["Si", 0.8324, 0.9991, 0.5516], ["Si", 0.6658, 0.166, 0.5519], ["Si", 0.833, 0.4999, 0.5517], ["Si", 0.9993, 0.8329, 0.552], ["Si", 0.9988, 0.3325, 0.5519], ["C", 0.1667, 0.5, 0.5377], ["C", 0.3333, 0.8333, 0.5377], ["C", 0.1667, 1.0, 0.5377], ["C", 0.3333, 0.3333, 0.5377], ["C", 0.5, 0.6667, 0.5377], ["C", 0.5, 0.1667, 0.5377], ["C", 0.6667, 0.5, 0.5377], ["C", 0.8333, 0.8333, 0.5377], ["C", 0.6667, 1.0, 0.5377], ["C", 0.8333, 0.3333, 0.5377], ["C", 0.0, 0.6667, 0.5377], ["C", 0.0, 0.1667, 0.5377], ["Si", 0.1667, 0.5, 0.4957], ["Si", 0.3333, 0.8333, 0.4957], ["Si", 0.1667, 1.0, 0.4957], ["Si", 0.3333, 0.3333, 0.4957], ["Si", 0.5, 0.6667, 0.4957], ["Si", 0.5, 0.1667, 0.4957], ["Si", 0.6667, 0.5, 0.4957], ["Si", 0.8333, 0.8333, 0.4957], ["Si", 0.6667, 1.0, 0.4957], ["Si", 0.8333, 0.3333, 0.4957], ["Si", 0.0, 0.6667, 0.4957], ["Si", 0.0, 0.1667, 0.4957], ["C", 0.1667, 0.6667, 0.4817], ["C", 0.3333, 0.0, 0.4817], ["C", 0.1667, 0.1667, 0.4817], ["C", 0.3333, 0.5, 0.4817], ["C", 0.5, 0.8333, 0.4817], ["C", 0.5, 0.3333, 0.4817], ["C", 0.6667, 0.6667, 0.4817], ["C", 0.8333, 0.0, 0.4817], ["C", 0.6667, 0.1667, 0.4817], ["C", 0.8333, 0.5, 0.4817], ["C", 0.0, 0.8333, 0.4817], ["C", 0.0, 0.3333, 0.4817], ["Si", 0.1667, 0.6667, 0.4399], ["Si", 0.3333, 0.0, 0.4399], ["Si", 0.1667, 0.1667, 0.4399], ["Si", 0.3333, 0.5, 0.4399], ["Si", 0.5, 0.8333, 0.4399], ["Si", 0.5, 0.3333, 0.4399], ["Si", 0.6667, 0.6667, 0.4399], ["Si", 0.8333, 0.0, 0.4399], ["Si", 0.6667, 0.1667, 0.4399], ["Si", 0.8333, 0.5, 0.4399], ["Si", 0.0, 0.8333, 0.4399], ["Si", 0.0, 0.3333, 0.4399], ["C", 1.0, 0.5, 0.4261], ["C", 0.1667, 0.8333, 0.4261], ["C", 0.0, 0.0, 0.4261], ["C", 0.1667, 0.3333, 0.4261], ["C", 0.3333, 0.6667, 0.4261], ["C", 0.3333, 0.1667, 0.4261], ["C", 0.5, 0.5, 0.4261], ["C", 0.6667, 0.8333, 0.4261], ["C", 0.5, 1.0, 0.4261], ["C", 0.6667, 0.3333, 0.4261], ["C", 0.8333, 0.6667, 0.4261], ["C", 0.8333, 0.1667, 0.4261], ["Si", 1.0, 0.5, 0.3841], ["Si", 0.1667, 0.8333, 0.3841], ["Si", 0.0, 0.0, 0.3841], ["Si", 0.1667, 0.3333, 0.3841], ["Si", 0.3333, 0.6667, 0.3841], ["Si", 0.3333, 0.1667, 0.3841], ["Si", 0.5, 0.5, 0.3841], ["Si", 0.6667, 0.8333, 0.3841], ["Si", 0.5, 1.0, 0.3841], ["Si", 0.6667, 0.3333, 0.3841], ["Si", 0.8333, 0.6667, 0.3841], ["Si", 0.8333, 0.1667, 0.3841], ["C", 0.1667, 0.6667, 0.3701], ["C", 0.3333, 0.0, 0.3701], ["C", 0.1667, 0.1667, 0.3701], ["C", 0.3333, 0.5, 0.3701], ["C", 0.5, 0.8333, 0.3701], ["C", 0.5, 0.3333, 0.3701], ["C", 0.6667, 0.6667, 0.3701], ["C", 0.8333, 0.0, 0.3701], ["C", 0.6667, 0.1667, 0.3701], ["C", 0.8333, 0.5, 0.3701], ["C", 0.0, 0.8333, 0.3701], ["C", 0.0, 0.3333, 0.3701], ["H", 0.1667, 0.6667, 0.3464], ["H", 0.3333, 0.0, 0.3464], ["H", 0.1667, 0.1667, 0.3464], ["H", 0.3333, 0.5, 0.3464], ["H", 0.5, 0.8333, 0.3464], ["H", 0.5, 0.3333, 0.3464], ["H", 0.6667, 0.6667, 0.3464], ["H", 0.8333, 0.0, 0.3464], ["H", 0.6667, 0.1667, 0.3464], ["H", 0.8333, 0.5, 0.3464], ["H", 0.0, 0.8333, 0.3464], ["H", 0.0, 0.3333, 0.3464], ["Si", 0.0059, 0.5008, 0.9989], ["Si", 0.1712, 0.8364, 0.0018], ["Si", 0.005, 0.9993, 1.0], ["Si", 0.1761, 0.3338, 0.9993], ["Si", 0.3352, 0.6711, 0.9999], ["Si", 0.3373, 0.1718, 0.0009], ["Si", 0.5061, 0.5026, 0.0004], ["Si", 0.6676, 0.8383, 0.9985], ["Si", 0.5035, 0.0022, 0.9999], ["Si", 0.6705, 0.3373, 0.9997], ["Si", 0.8455, 0.6776, 0.9992], ["Si", 0.8347, 0.1642, 0.9987], ["C", 0.1687, 0.6671, 0.0143], ["C", 0.3383, 0.0042, 0.0137], ["C", 0.1698, 0.1682, 0.0143], ["C", 0.3384, 0.5039, 0.0131], ["C", 0.5016, 0.8355, 0.014], ["C", 0.5047, 0.337, 0.0148], ["C", 0.6725, 0.6718, 0.0123], ["C", 0.8361, 0.0007, 0.0131], ["C", 0.6712, 0.1697, 0.0133], ["C", 0.8395, 0.5042, 0.0125], ["C", 0.006, 0.8363, 0.0155], ["C", 0.0043, 0.3323, 0.0118], ["Si", 0.1666, 0.6663, 0.0559], ["Si", 0.3343, 0.0009, 0.0558], ["Si", 0.1669, 0.1668, 0.0558], ["Si", 0.3342, 0.5006, 0.0555], ["Si", 0.5001, 0.8336, 0.0557], ["Si", 0.5008, 0.334, 0.0561], ["Si", 0.6678, 0.6678, 0.0551], ["Si", 0.8334, 0.9999, 0.0552], ["Si", 0.6675, 0.1671, 0.0554], ["Si", 0.8346, 0.501, 0.0551], ["Si", 0.0006, 0.8334, 0.0563], ["Si", 0.0004, 0.3325, 0.055], ["C", 0.1667, 0.5, 0.0696], ["C", 0.3333, 0.8333, 0.0696], ["C", 0.1667, 1.0, 0.0696], ["C", 0.3333, 0.3333, 0.0696], ["C", 0.5, 0.6667, 0.0696], ["C", 0.5, 0.1667, 0.0696], ["C", 0.6667, 0.5, 0.0696], ["C", 0.8333, 0.8333, 0.0696], ["C", 0.6667, 1.0, 0.0696], ["C", 0.8333, 0.3333, 0.0696], ["C", 0.0, 0.6667, 0.0696], ["C", 0.0, 0.1667, 0.0696], ["Si", 0.1667, 0.5, 0.1116], ["Si", 0.3333, 0.8333, 0.1116], ["Si", 0.1667, 1.0, 0.1116], ["Si", 0.3333, 0.3333, 0.1116], ["Si", 0.5, 0.6667, 0.1116], ["Si", 0.5, 0.1667, 0.1116], ["Si", 0.6667, 0.5, 0.1116], ["Si", 0.8333, 0.8333, 0.1116], ["Si", 0.6667, 1.0, 0.1116], ["Si", 0.8333, 0.3333, 0.1116], ["Si", 0.0, 0.6667, 0.1116], ["Si", 0.0, 0.1667, 0.1116], ["C", 0.1667, 0.6667, 0.1256], ["C", 0.3333, 0.0, 0.1256], ["C", 0.1667, 0.1667, 0.1256], ["C", 0.3333, 0.5, 0.1256], ["C", 0.5, 0.8333, 0.1256], ["C", 0.5, 0.3333, 0.1256], ["C", 0.6667, 0.6667, 0.1256], ["C", 0.8333, 0.0, 0.1256], ["C", 0.6667, 0.1667, 0.1256], ["C", 0.8333, 0.5, 0.1256], ["C", 0.0, 0.8333, 0.1256], ["C", 0.0, 0.3333, 0.1256], ["Si", 0.1667, 0.6667, 0.1674], ["Si", 0.3333, 0.0, 0.1674], ["Si", 0.1667, 0.1667, 0.1674], ["Si", 0.3333, 0.5, 0.1674], ["Si", 0.5, 0.8333, 0.1674], ["Si", 0.5, 0.3333, 0.1674], ["Si", 0.6667, 0.6667, 0.1674], ["Si", 0.8333, 0.0, 0.1674], ["Si", 0.6667, 0.1667, 0.1674], ["Si", 0.8333, 0.5, 0.1674], ["Si", 0.0, 0.8333, 0.1674], ["Si", 0.0, 0.3333, 0.1674], ["C", 1.0, 0.5, 0.1812], ["C", 0.1667, 0.8333, 0.1812], ["C", 0.0, 0.0, 0.1812], ["C", 0.1667, 0.3333, 0.1812], ["C", 0.3333, 0.6667, 0.1812], ["C", 0.3333, 0.1667, 0.1812], ["C", 0.5, 0.5, 0.1812], ["C", 0.6667, 0.8333, 0.1812], ["C", 0.5, 1.0, 0.1812], ["C", 0.6667, 0.3333, 0.1812], ["C", 0.8333, 0.6667, 0.1812], ["C", 0.8333, 0.1667, 0.1812], ["Si", 1.0, 0.5, 0.2232], ["Si", 0.1667, 0.8333, 0.2232], ["Si", 0.0, 0.0, 0.2232], ["Si", 0.1667, 0.3333, 0.2232], ["Si", 0.3333, 0.6667, 0.2232], ["Si", 0.3333, 0.1667, 0.2232], ["Si", 0.5, 0.5, 0.2232], ["Si", 0.6667, 0.8333, 0.2232], ["Si", 0.5, 1.0, 0.2232], ["Si", 0.6667, 0.3333, 0.2232], ["Si", 0.8333, 0.6667, 0.2232], ["Si", 0.8333, 0.1667, 0.2232], ["C", 0.1667, 0.6667, 0.2372], ["C", 0.3333, 0.0, 0.2372], ["C", 0.1667, 0.1667, 0.2372], ["C", 0.3333, 0.5, 0.2372], ["C", 0.5, 0.8333, 0.2372], ["C", 0.5, 0.3333, 0.2372], ["C", 0.6667, 0.6667, 0.2372], ["C", 0.8333, 0.0, 0.2372], ["C", 0.6667, 0.1667, 0.2372], ["C", 0.8333, 0.5, 0.2372], ["C", 0.0, 0.8333, 0.2372], ["C", 0.0, 0.3333, 0.2372], ["H", 0.1667, 0.6667, 0.2609], ["H", 0.3333, 0.0, 0.2609], ["H", 0.1667, 0.1667, 0.2609], ["H", 0.3333, 0.5, 0.2609], ["H", 0.5, 0.8333, 0.2609], ["H", 0.5, 0.3333, 0.2609], ["H", 0.6667, 0.6667, 0.2609], ["H", 0.8333, 0.0, 0.2609], ["H", 0.6667, 0.1667, 0.2609], ["H", 0.8333, 0.5, 0.2609], ["H", 0.0, 0.8333, 0.2609], ["H", 0.0, 0.3333, 0.2609], ["O", 0.5459, 0.3688, 0.8454], ["O", 0.1933, 0.3328, 0.9625], ["O", 0.9456, 0.3965, 0.7565], ["O", 0.1773, 0.6443, 0.8508], ["O", 0.4955, 0.9818, 0.6449], ["O", 0.791, 0.7959, 0.6907], ["O", 0.3207, 0.4766, 0.8585], ["Al", 0.4812, 0.8248, 0.6751], ["Mg", 0.4677, 0.4934, 0.7171], ["O", 0.7767, 0.5449, 0.7374], ["Al", 0.7148, 0.5278, 0.8224], ["O", 0.0633, 0.7224, 0.9201], ["Al", 0.1632, 0.6677, 0.9441], ["O", 0.1243, 0.7313, 0.7517], ["O", 0.6439, 0.1784, 0.7483], ["O", 0.8226, 0.1457, 0.6444], ["Al", 0.6024, 0.242, 0.8274], ["Mg", 0.6532, 0.1628, 0.6663], ["Mg", 0.1045, 0.1894, 0.82], ["Mg", 0.6285, 0.5, 0.7676], ["Mg", 0.2452, 0.0504, 0.8152], ["Al", 0.4818, 0.3256, 0.6664], ["Mg", 0.504, 0.1765, 0.9421], ["Mg", 0.2546, 0.7215, 0.7802], ["O", 0.5829, 0.5637, 0.8048], ["Mg", 0.4877, 0.4316, 0.8842], ["O", 0.3076, 0.584, 0.8005], ["Mg", 0.8569, 0.2139, 0.8437], ["O", 0.0124, 0.0058, 0.7974], ["O", 0.9845, 0.1419, 0.69], ["O", 0.6591, 0.3365, 0.6434], ["O", 0.2871, 0.0415, 0.7578], ["O", 0.1544, 0.4732, 0.6937], ["O", 0.1605, 0.8335, 0.6444], ["Al", 0.6628, 0.0202, 0.9408], ["Mg", 0.9964, 0.8313, 0.6711], ["Al", 0.3524, 0.3399, 0.9423], ["Mg", 0.0367, 0.1091, 0.885], ["Al", 0.0409, 0.8643, 0.9414], ["O", 0.6416, 0.153, 0.9163], ["O", 0.3888, 0.4932, 0.9156], ["O", 0.662, 0.9823, 0.692], ["Mg", 0.2161, 0.8914, 0.7235], ["O", 0.5551, 0.8903, 0.8492], ["O", 0.4488, 0.0814, 0.8162], ["Al", 0.1612, 0.7402, 0.8856], ["Mg", 0.3322, 0.0084, 0.6685], ["O", 0.4118, 0.2581, 0.9113], ["Al", 0.3013, 0.215, 0.759], ["O", 0.8553, 0.036, 0.86], ["O", 0.0842, 0.9888, 0.9113], ["O", 0.4971, 0.4957, 0.6421], ["O", 0.4719, 0.3459, 0.7449], ["Mg", 0.0348, 0.3009, 0.7329], ["Mg", 0.1559, 0.6595, 0.6726], ["Al", 0.1607, 0.1654, 0.699], ["O", 0.1674, 0.0034, 0.694], ["O", 0.8298, 0.1554, 0.9613], ["O", 0.822, 0.5157, 0.8526], ["O", 0.3252, 0.6783, 0.9632], ["Mg", 0.4604, 0.0432, 0.7719], ["O", 0.1851, 0.834, 0.8093], ["O", 0.9107, 0.8516, 0.748], ["Mg", 0.9689, 0.5645, 0.732], ["Mg", 0.4858, 0.6922, 0.9373], ["O", 0.2236, 0.6258, 0.9081], ["Al", 0.2078, 0.5118, 0.8329], ["O", 0.3246, 0.9196, 0.879], ["O", 0.8059, 0.2793, 0.698], ["Mg", 0.0153, 0.3125, 0.9429], ["Mg", 0.7045, 0.3433, 0.8883], ["O", 0.9892, 0.6588, 0.6924], ["Al", 0.7844, 0.2934, 0.7757], ["O", 0.3267, 0.6606, 0.6453], ["Mg", 0.4076, 0.4152, 0.8226], ["Mg", 0.8252, 0.5075, 0.6681], ["Al", 0.7372, 0.1198, 0.7218], ["O", 0.8536, 0.0985, 0.7468], ["O", 0.6491, 0.8498, 0.9623], ["O", 0.9833, 0.4881, 0.6447], ["O", 0.6646, 0.3448, 0.9636], ["O", 0.3515, 0.177, 0.6425], ["O", 0.2876, 0.2502, 0.7972], ["Mg", 0.8537, 0.8545, 0.8244], ["Mg", 0.6286, 0.9699, 0.8088], ["O", 0.6759, 0.2038, 0.859], ["Mg", 0.3528, 0.863, 0.8358], ["O", 0.0112, 0.9827, 0.9651], ["O", 0.3269, 0.3387, 0.6866], ["O", 0.6209, 0.894, 0.9078], ["O", 0.5014, 0.1917, 0.6885], ["Al", 0.6448, 0.6535, 0.6663], ["O", 0.1683, 0.3568, 0.643], ["O", 0.4628, 0.8651, 0.7819], ["O", 0.0547, 0.3374, 0.8304], ["O", 0.7061, 0.5238, 0.903], ["O", 0.5134, 0.0106, 0.9634], ["O", 0.1691, 0.8281, 0.9654], ["O", 0.8621, 0.6939, 0.9627], ["O", 0.0811, 0.308, 0.9023], ["O", 0.9602, 0.9718, 0.6447], ["Al", 0.8773, 0.972, 0.7685], ["O", 0.6233, 0.4891, 0.6876], ["O", 0.3363, 0.8399, 0.6927], ["O", 0.1716, 0.226, 0.7367], ["O", 0.6942, 0.3799, 0.7969], ["O", 0.3486, 0.1917, 0.9648], ["O", 0.5087, 0.4982, 0.9631], ["O", 0.4761, 0.6453, 0.6856], ["Al", 0.2988, 0.4874, 0.6696], ["Mg", 0.5328, 0.7042, 0.7827], ["Mg", 0.5441, 0.0174, 0.8827], ["Al", 0.6894, 0.8791, 0.8716], ["Al", 0.8288, 0.9873, 0.6704], ["Mg", 0.0347, 0.8198, 0.7774], ["O", 0.74, 0.745, 0.864], ["O", 0.6582, 0.8234, 0.645], ["Al", 0.2391, 0.4748, 0.8943], ["Mg", 0.0209, 0.6749, 0.8319], ["O", 0.021, 0.7687, 0.8685], ["Mg", 0.9873, 0.3183, 0.6689], ["Mg", 0.6221, 0.3262, 0.7203], ["O", 0.8738, 0.6897, 0.8079], ["O", 0.0282, 0.5, 0.962], ["O", 0.1814, 0.1214, 0.8529], ["O", 0.8074, 0.6588, 0.6436], ["Al", 0.7738, 0.7112, 0.7273], ["Al", 0.8369, 0.657, 0.8773], ["O", 0.7303, 0.8778, 0.794], ["Mg", 0.7007, 0.5253, 0.9456], ["O", 0.5995, 0.6513, 0.7444], ["O", 0.7476, 0.1778, 0.8061], ["Mg", 0.2579, 0.0632, 0.8871]]}, "definitions": "The barrier for holes is the channel's valence edge less the insulator's, and that for electrons is the insulator's conduction edge less the channel's. By our own rule, the glass's valence edge passes over one filled level for every 20 anions, which in oxides usually puts it 0.2 to 0.7 eV under the highest, and with nitrogen can put it further. Its conduction edge passes over up to as many empty levels that are spread over fewer than ten atoms.", "run_times": ["r²SCAN and HSE06 on the channel's crystal (8 atoms): 8 s on 16 vCPUs (Intel Xeon).", "melt, quench and vibrations of the glass with PET-MAD, 6 runs (132 atoms): 1,480 to 3,333 s each on 4 vCPUs (AMD EPYC, Intel Xeon).", "r²SCAN relaxation of the glass in the DFT code, 6 runs (132 atoms): 103 to 296 s each on 16 vCPUs (AMD EPYC).", "levels of the glass in the DFT code, once with HSE06 and twice with dielectric-dependent PBE0, 6 runs (132 atoms): 271 to 443 s each on 16 vCPUs (AMD EPYC).", "melt and quench of the insulator on the channel with PET-MAD, 10 runs (301 atoms): 919 to 1,281 s each on 16 vCPUs (AMD EPYC, Intel Xeon).", "r²SCAN relaxation of the stack in the DFT code, 10 runs (397 atoms): 138 to 260 s each on 16 vCPUs (AMD EPYC, Intel Xeon)."]}